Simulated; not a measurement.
{"formula": "Mn13Si2", "space_group": "P-1", "property": "magnetic moments under pressure", "method": {"name": "r²SCAN, from cells of slightly less and more volume with the shape and atoms relaxed, at 0 K", "program": "dft", "known_error": "In our tests of r²SCAN on three strongly magnetic metals, the net moment's fall with pressure was within 12% of the measured one in two of them, but three times too small in YFe₂, and in 29 crystals whose d ln m/d ln V was 1 or more, another meta-GGA found no magnetic order in half, and typically differed by a factor of two in the rest."}, "notes": ["The remaining notes are on the crystal's structure and ground state.", "r²SCAN can give a metal moments that are too large, or that the real one lacks, and can choose the wrong order.", "r²SCAN's large moments on Mn made several metals' volumes over 5% too large in our tests."], "caution": "Some of these results are doubtful; see the notes after them.", "structure": {"cell": {"a": 4.562, "b": 6.988, "c": 7.214, "alpha": 105.25, "beta": 103.03, "gamma": 109.23}, "sites": [["Mn", "1a", 0, 0, 0], ["Mn", "2i", 0.0193, 0.5325, 0.3354], ["Mn", "2i", 0.2032, 0.4082, 0.0017], ["Mn", "2i", 0.2303, 0.9345, 0.3333], ["Mn", "2i", 0.3675, 0.2626, 0.6678], ["Mn", "2i", 0.4008, 0.8067, -0.0024], ["Mn", "2i", 0.4143, 0.3229, 0.3336], ["Si", "2i", 0.1812, 0.8698, 0.666]], "relaxed_in": "r²SCAN", "starting_structure": "a calculated one from the Alexandria database"}, "values": {"log_moment_slope_with_log_volume": null, "hydrostatic_bulk_modulus_GPa": null}, "ground_state": {"method": "r²SCAN", "program": "dft", "energy_above_hull_meV_per_atom": 80, "magnetic_order": "antiferromagnetic", "kind_of_order_is_decided_in_this_method": false}, "notes_on_the_results": {"notes": ["Under pressure the cell's shape doesn't follow smoothly, so the numbers that follow may be far off, and don't count as results. With 2% less and more volume (steps of 0.02 in ln V), and the shape and atoms relaxed, in the same magnetic order, the pressure changes by −0.03 and −1.53 GPa, which is a bulk modulus of 37.5 GPa. Each 1% of volume changes a by 0.33%, b by 0.32% and c by 0.42%, and the angles too. The integral of the spin density's size, which is 2.98 μB per atom, changes by −4.56% when squeezed and by +2.28% when stretched. Those make no single slope, as where the spin state changes. The squeezed side alone gives a d ln m/d ln V of 2.28 and the stretched side 1.14, and neither counts as a result.", "The remaining notes are on the crystal's structure and ground state.", "The crystal's relaxation moved far from the starting structure.", "The magnetic order is undecided, since the lowest states are too close to rank with confidence."]}, "run_times": {"this_property": ["r²SCAN relaxation in a fixed cell, 11 runs (30 atoms, 252 k-points, spin-polarised): from 2.3 min (5 steps) to 12 min (11 steps) on 16 vCPUs, summing to 63 min."]}}